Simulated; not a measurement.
{"formula": "TiCu5", "space_group": "Cmmm", "property": "electric field gradients and quadrupole couplings", "method": {"name": "r²SCAN", "program": "dft", "known_error": "In our tests on 74 crystals, 83 quadrupole couplings of various elements lay typically 10% from the measured ones, and within 25% four times in five, though small ones can be far off."}, "notes": ["The gradients are for atoms at rest. Vzz is the tensor's principal value of largest size. A coupling is the size of eQVzz/h, for the isotope's tabulated quadrupole moment Q (Stone, IAEA, INDC(NDS)-0833, 2021). A site's number counts its element's sites in the structure's order."], "caution": "Some of these results are doubtful; see the notes after them.", "values": {"sites": {"Ti": {"Vzz_1e21_V_per_m2": 1.89, "asymmetry": 0.03, "isotope": "49Ti", "quadrupole_coupling_size_MHz": 11.3, "highest_NQR_line_MHz": 2.42}, "Cu1": {"Vzz_1e21_V_per_m2": 0.4, "asymmetry": 0.39, "Vzz_axis": "along a", "isotope": "63Cu", "quadrupole_coupling_size_MHz": 2.11, "highest_NQR_line_MHz": 1.08}, "Cu2": {"Vzz_1e21_V_per_m2": -1.31, "asymmetry": 0.42, "Vzz_axis": "along b", "isotope": "63Cu", "quadrupole_coupling_size_MHz": 6.97, "highest_NQR_line_MHz": 3.59}, "Cu3": {"Vzz_1e21_V_per_m2": 0.72, "asymmetry": 0.89, "Vzz_axis": "along c", "isotope": "63Cu", "quadrupole_coupling_size_MHz": 3.83, "highest_NQR_line_MHz": 2.16}}}, "structure": {"cell": {"a": 3.769, "b": 10.865, "c": 3.618}, "sites": [["Ti", "2a", 0, 0, 0], ["Cu", "2c", 0.5, 0, 0.5], ["Cu", "4i", 0, 0.3314, 0], ["Cu", "4j", 0, 0.1703, 0.5]], "relaxed_in": "r²SCAN", "starting_structure": "a calculated one from the Alexandria database"}, "ground_state": {"method": "r²SCAN", "program": "dft", "energy_above_hull_meV_per_atom": 92, "magnetic_order": "none"}, "notes_on_the_results": {"notes": ["By Löwdin's projections, Cu1's d orbitals hold 9.69 electrons, and dxy + dx²−y² − (dxz + dyz)/2 − dz² is +0.02, with z along the axis of Vzz; Cu2's d orbitals hold 9.74 electrons, and dxy + dx²−y² − (dxz + dyz)/2 − dz² is +0.01, with z along the axis of Vzz; Cu3's d orbitals hold 9.73 electrons, and dxy + dx²−y² − (dxz + dyz)/2 − dz² is +0.02, with z along the axis of Vzz. These counts move charge from anions to cations, so they compare only between sites with like neighbours, and to about 0.03 electron. A positive imbalance makes Vzz more positive, but uneven p orbitals, which aren't counted, often outweigh it.", "At Ti, a coarser mesh of k-points may change the gradient by up to a quarter, or by 0.04 × 10²¹ V/m² where it is small.", "Where the asymmetry is near 1, Vzz's sign and axis say little.", "The remaining notes are on the crystal's structure and ground state.", "Another structure of this formula, one built by analogy with a form of ZrCu₅, in space group F-43m, lies 31 meV per atom below the crystal."]}, "run_times": {"this_property": ["r²SCAN single point with electric field gradients (6 atoms, 5,616 k-points): 13 s on 16 vCPUs (AMD EPYC).", "r²SCAN single point with electric field gradients (6 atoms, 2,496 k-points): 79 s on 4 vCPUs (Intel Xeon).", "r²SCAN single point (6 atoms, 1,200 k-points): 60 s on 4 vCPUs (Intel Xeon).", "Together these used 13 vCPU-minutes."]}}